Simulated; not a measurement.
{"formula": "InGeNbO6", "space_group": "P4_2nm", "property": "refractive index and optical absorption", "method": {"name": "r²SCAN by independent particles, moved to HSE06's gap, without excitons, local fields, phonons or spin–orbit coupling", "program": "dft", "known_error": "In our tests on 54 crystals with direct gaps over 1.2 eV, it missed the refractive index measured below the gap by 3% on average, while Abbe numbers were about a quarter too high, and absorption near the edge was often only half the measured."}, "notes": ["The onsets share the error of HSE06's gap. In our tests on 25 oxides of early transition metals to which it gave 2 to 4 eV, HSE06 missed the measured gap, mostly an edge of absorption, by 0.4 eV on average, and was usually too wide.", "The remaining notes are on the crystal's structure and ground state.", "The gap in r²SCAN is typically 20 to 30% too narrow, by our tests."], "structure": {"cell": {"a": 4.687, "c": 9.209}, "sites": [["In", "2a", 0, 0, 0], ["Ge", "2a", 0, 0, 0.3312], ["Nb", "2a", 0, 0, 0.6699], ["O", "4c", 0.1794, 0.1794, 0.4915], ["O", "4c", 0.1988, 0.1988, 0.1831], ["O", "4c", 0.2131, 0.2131, 0.8165]], "relaxed_in": "r²SCAN", "starting_structure": "a calculated one from the Alexandria database"}, "values": {"refractive_index_at_long_wavelengths": 2.12, "electronic_permittivity": 4.48, "refractive_index_at_589_nm": 2.17, "refractive_index_at_589_nm_by_polarisation": {"across c": 2.15, "along c": 2.22}, "birefringence_at_long_wavelengths": 0.08, "birefringence_at_589_nm": 0.08, "abbe_number": 28, "onset_of_direct_absorption_at_1_per_μm_eV": 4.51, "onset_above_band_gap_eV": 0.78, "onset_of_direct_absorption_at_10_per_μm_eV": 5.06, "direct_absorption_at_589_nm_per_μm": 0, "efficiency_of_an_ideal_solar_cell_0.5_μm_thick_by_direct_absorption_percent": 0.0}, "ground_state": {"method": "r²SCAN", "program": "dft", "energy_above_hull_meV_per_atom": 67, "magnetic_order": "none"}, "notes_on_the_results": {"notes": ["Every transition is moved up by 1.12 eV, which makes the least direct gap 3.72 eV, as in HSE06. That is also its band gap.", "The transition across r²SCAN's least direct gap, at Γ, is forbidden or nearly so: its Kane energy 2|p|²/m is under 0.01 eV. The first transition at that point whose mean Kane energy is 1 eV or more lies 1.86 eV higher.", "Direct absorption that is under 1 per μm, but can still matter in a thick piece, begins at the least direct gap of 3.72 eV.", "Some polarisation reaches 1 per μm at 4.46 eV, and at 4.75 eV all of them do, a spread of 0.30 eV. By axis, it is first reached at 4.46 eV across c and 4.75 eV along c.", "Up to 11 eV, the mean ε₂, smoothed by 0.1 eV, has peaks of 7.9 at 6.0 eV and 4.4 at 10.4 eV."]}, "run_times": {"this_property": ["HSE06 single point with band energies (18 atoms, 75 k-points, bands at 4 k-points): 28 s on 16 vCPUs (AMD EPYC).", "r²SCAN single point with independent-particle optics (18 atoms, 72 k-points, 134 bands, k·p interpolation between the k-points): 50 s on 4 vCPUs (AMD EPYC).", "r²SCAN single point with independent-particle optics (18 atoms, 72 k-points, 1 k-point for the optics, 37 empty bands): 23 s on 4 vCPUs (AMD EPYC).", "Together these used 12 vCPU-minutes."]}}